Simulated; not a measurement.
{"formula": "Y2CuAl", "space_group": "Fm-3m", "property": "optical response and colour of a metal", "method": {"name": "r²SCAN", "program": "dft", "known_error": "In our tests on 21 metals, its reflectance near 633 nm missed the measured one by 4 percentage points in the median, but by 19 to 28 in copper, TiN and AuAl₂, and in an earlier test by 38 in VN."}, "notes": ["The spectrum is that of independent particles, without local fields or spin–orbit coupling. The free electrons' damping isn't calculated, but taken as 0.1 eV. The transitions between bands are smeared by 0.1 eV, and their lifetimes, which would smooth peaks and dips, are left out.", "A reflectance is a flat surface's at normal incidence, and the colour is that of its mirror reflection in daylight. They and ε are means over polarisations. The film is free-standing and has that mean ε, and the sunlight is AM1.5G. The sphere is far smaller than the wavelength, and a value for a range is a mean over photon energy. The dip is the lowest clear local minimum from 390 to 750 nm, and its place is only rough.", "r²SCAN puts the filled d bands of Cu too high, so any transitions from them begin too low, in a true metal by some tenths of an eV.", "The lowest plasmon is taken as the first energy at which ε₁ rises through zero with an ε₂ under 2, or under 5 if that zero is sharp. The strongest peak of energy loss can lie far higher. Over 8 eV ε₁ often grazes zero, so the plasmon can be many eV wide, and another zero could have counted. Its energy hasn't been tested against measurement."], "caution": "The crystal's structure or ground state is in some doubt; see the notes after the results.", "structure": {"cell": {"a": 7.132}, "sites": [["Y", "8c", 0.25, 0.25, 0.25], ["Cu", "4a", 0, 0, 0], ["Al", "4b", 0.5, 0.5, 0.5]], "relaxed_in": "r²SCAN", "starting_structure": "a calculated one from the Alexandria database"}, "values": {"unscreened_plasma_energy_of_free_electrons_eV": 3.09, "lowest_plasmon_eV": 12.78, "interband_onset_eV": null, "reflectance_percent": {"450 nm": 45, "550 nm": 44, "633 nm": 51, "650 nm": 52}, "permittivity_at_633_nm": {"ε1": -0.67, "ε2": 17}, "dip_in_reflectance": {"wavelength_nm": 390, "reflectance_percent": 41}, "interband_ε2": {"0.5 eV": 65, "0.75 eV": 30, "1 eV": 15, "1.25 eV": 23, "1.5 eV": 22, "2 eV": 16, "3 eV": 12, "5 eV": 5.5}, "plasmonic_quality_−ε1/ε2_at_633_nm": 0.04, "colour_CIELAB": {"L*": 74, "a*": 3, "b*": 1, "C*": 3}, "sunlight_absorbed_by_an_opaque_piece_percent": 48, "daylight_through_a_10_nm_film_percent": 31, "absorption_of_a_small_sphere_in_water_um2_per_um3": {"400 to 700 nm": 17, "700 to 1350 nm": 6.2}, "mean_interband_ε2_from_800_to_2500_nm": 28}, "ground_state": {"method": "r²SCAN", "program": "dft", "energy_above_hull_meV_per_atom": 60, "magnetic_order": "none"}, "notes_on_the_results": {"notes": ["The mean ε₁ first rises through zero at 0.39 eV, but with an ε₂ of 59 that is too damped to count as a plasmon. The lowest zero that is sharp, or has little loss, is the plasmon at 12.78 eV.", "Up to 8 eV, the mean ε₂ of the transitions between bands has local peaks of 65 at 0.5 eV, 22 at 1.4 eV, 16 at 3.5 eV and 12 at 4.3 eV. It is already over 1 at 0.3 eV, the lowest energy that is looked at, so no onset is given. A clear window, in which it stays under 1 just above the plasmon, is looked for only where the plasmon lies under 5 eV.", "Between 0.5 and 5 eV, a small sphere of it in water absorbs with its most prominent peak at 3.95 eV, where its cross-section for each volume is 47 μm² per μm³ and ε is −1.8 + 8.7i. By 5 eV that cross-section has risen further, to 98. The sphere's plasmon needs ε₁ near −3.5 and a small ε₂.", "The remaining notes are on the crystal's structure and ground state.", "Another structure of this formula, one from Alexandria in space group P4/mmm, lies 24 meV per atom below the crystal."]}, "run_times": {"this_property": ["r²SCAN single point with independent-particle optics (4 atoms, 9×9×9 k-mesh, 60 bands, k·p interpolation between the k-points): 61 s on 4 vCPUs (Intel Xeon)."]}}